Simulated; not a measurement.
{"formula": "Ba3LaS4", "space_group": "P2/c", "property": "phonon spectrum", "method": {"name": "harmonic phonons by finite displacements in r²SCAN+rVV10", "program": "The DFT code for the forces and phonopy 4.13 for the interpolation, with our own scripts for the force constants and sums", "known_error": "In our tests on crystals that r²SCAN makes metals without moments, the entropy at 298 K was typically 2% from the measured one and at worst 13% too low (13 crystals), the highest optical frequency at Γ, without any longitudinal shift, typically 4% and at worst 14% (14), and the zone's boundary wasn't tested."}, "notes": ["The force constants are from frozen waves at 8 distinct wavevectors, on a superlattice that is at least 15 Å across.", "The electrons are smeared by 0.15 eV, which weakens any anomaly that comes from the Fermi surface.", "The sums over the modes are given whether or not the crystal survives to each temperature, and leave out anharmonicity, thermal expansion and the electrons' part.", "The k-points can move a metal's low modes far: in our tests a denser mesh raised one by half in one metal, and made a large imaginary one real in another.", "An instability that the Fermi surface causes between the calculated wavevectors could be missed, as could a weak one to a uniform strain.", "The Debye temperature is that of a Debye spectrum with the same mean frequency, and can lie far from the usual one, which rests on the sound waves.", "The dispersion's lines are in the reciprocal axes of the conventional cell, and run from Γ up to the wave that doubles the primitive cell. A point with * is interpolated, which is least sure for the lowest branches, and can make a real mode imaginary.", "Wavevectors q are in the reciprocal axes of the conventional cell."], "structure": {"cell": {"a": 7.665, "b": 8.827, "c": 7.601, "beta": 109.54}, "sites": [["Ba", "2e", 0, 0.1236, 0.25], ["Ba", "2e", 0, 0.6241, 0.25], ["Ba", "2f", 0.5, 0.376, 0.25], ["La", "2f", 0.5, 0.8767, 0.25], ["S", "4g", 0.2599, 0.361, 0.5128], ["S", "4g", 0.271, 0.1153, 0.9983]], "relaxed_in": "r²SCAN+rVV10", "starting_structure": "a calculated one from the Alexandria database"}, "values": {"has_imaginary_modes": false, "highest_frequency_cm-1": 241, "optical_frequencies_at_gamma_cm-1": [70, 71, 71, 71, 80, 81, 82, 84, 89, 90, 92, 92, 92, 93, 99, 103, 111, 115, 116, 133, 137, 173, 174, 176, 178, 182, 183, 185, 190, 190, 191, 207, 207, 209, 210, 211, 213, 214, 214, 215, 217, 224, 224, 240, 241], "frequencies_at_zone_boundary_cm-1": {"q = (0, 1/2, 0)": [38, 40, 56, 58, 70, 72, 78, 81, 83, 84, 86, 88, 90, 91, 92, 92, 97, 98, 100, 107, 115, 117, 123, 126, 173, 174, 182, 183, 183, 184, 184, 187, 190, 191, 200, 207, 208, 208, 209, 213, 214, 214, 215, 216, 226, 227, 232, 233], "q = (1/2, 0, 1/2)": [49, 49, 50, 50, 70, 70, 71, 71, 73, 73, 82, 82, 85, 85, 88, 88, 97, 97, 105, 105, 116, 116, 135, 135, 173, 173, 178, 178, 182, 182, 187, 187, 192, 192, 204, 204, 207, 207, 209, 209, 213, 213, 217, 217, 224, 224, 241, 241], "q = (1/2, 1/2, 0)": [54, 58, 58, 62, 67, 70, 71, 75, 80, 81, 82, 85, 88, 89, 93, 93, 95, 96, 100, 104, 112, 115, 115, 118, 173, 173, 176, 177, 184, 185, 185, 189, 191, 195, 197, 207, 208, 208, 208, 213, 213, 216, 217, 218, 225, 226, 227, 231], "q = (0, 1/2, 1/2)": [55, 55, 60, 60, 68, 68, 73, 73, 82, 82, 82, 82, 90, 90, 91, 91, 97, 97, 103, 103, 113, 113, 114, 114, 173, 173, 176, 176, 185, 185, 188, 188, 193, 193, 205, 205, 208, 208, 209, 209, 213, 213, 217, 217, 226, 226, 230, 230], "q = (1/2, 0, 0)": [61, 61, 61, 62, 75, 76, 78, 80, 80, 81, 81, 84, 85, 91, 92, 93, 94, 96, 105, 107, 107, 115, 116, 118, 173, 177, 177, 180, 183, 184, 185, 185, 190, 195, 196, 207, 208, 209, 210, 211, 213, 214, 217, 217, 224, 225, 229, 232], "q = (0, 0, 1/2)": [61, 61, 62, 62, 77, 77, 78, 78, 80, 80, 83, 83, 89, 89, 91, 91, 95, 95, 103, 103, 112, 112, 118, 118, 175, 175, 177, 177, 184, 184, 188, 188, 192, 192, 201, 201, 208, 208, 210, 210, 212, 212, 217, 217, 225, 225, 231, 231], "q = (1/2, 1/2, 1/2)": [67, 67, 70, 70, 70, 70, 73, 73, 75, 75, 80, 80, 84, 84, 86, 86, 102, 102, 104, 104, 112, 112, 114, 114, 173, 173, 180, 180, 182, 182, 188, 188, 190, 190, 204, 204, 205, 205, 210, 210, 215, 215, 217, 217, 225, 225, 233, 233]}, "dispersion_cm-1": {"(ζ, 0, 0)": {"ζ = 0": [0, 0, 0, 70, 71, 71, 71, 80, 81, 82, 84, 89, 89, 92, 92, 92, 93, 99, 103, 111, 115, 116, 133, 137, 173, 174, 176, 178, 182, 183, 185, 190, 190, 191, 207, 207, 209, 210, 211, 213, 214, 214, 215, 217, 224, 224, 240, 241], "ζ = 1/4*": [34, 35, 42, 71, 73, 74, 76, 78, 79, 83, 84, 86, 87, 88, 91, 95, 97, 100, 104, 110, 115, 116, 120, 130, 173, 175, 176, 179, 183, 183, 185, 187, 188, 194, 203, 207, 208, 211, 211, 212, 212, 212, 218, 221, 222, 223, 236, 236], "ζ = 1/2": [61, 61, 61, 62, 75, 76, 78, 80, 80, 81, 81, 84, 85, 91, 92, 93, 94, 96, 105, 107, 107, 115, 116, 118, 173, 177, 177, 180, 183, 184, 185, 185, 190, 195, 196, 207, 208, 209, 210, 211, 213, 214, 217, 217, 224, 225, 229, 232]}, "(0, ζ, 0)": {"ζ = 0": [0, 0, 0, 70, 71, 71, 71, 80, 81, 82, 84, 89, 89, 92, 92, 92, 93, 99, 103, 111, 115, 116, 133, 137, 173, 174, 176, 178, 182, 183, 185, 190, 190, 191, 207, 207, 209, 210, 211, 213, 214, 214, 215, 217, 224, 224, 240, 241], "ζ = 1/4*": [20, 31, 40, 57, 72, 75, 79, 81, 81, 82, 86, 87, 90, 91, 92, 93, 94, 100, 102, 108, 112, 117, 130, 133, 173, 174, 178, 181, 182, 183, 185, 189, 190, 191, 206, 207, 207, 209, 210, 211, 214, 217, 217, 219, 222, 222, 237, 239], "ζ = 1/2": [38, 40, 56, 58, 70, 72, 78, 81, 83, 84, 86, 88, 90, 91, 92, 92, 97, 98, 100, 107, 115, 117, 123, 126, 173, 174, 182, 183, 183, 184, 184, 187, 190, 191, 200, 207, 208, 208, 209, 213, 214, 214, 215, 216, 226, 227, 232, 233]}, "(0, 0, ζ)": {"ζ = 0": [0, 0, 0, 70, 71, 71, 71, 80, 81, 82, 84, 89, 89, 92, 92, 92, 93, 99, 103, 111, 115, 116, 133, 137, 173, 174, 176, 178, 182, 183, 185, 190, 190, 191, 207, 207, 209, 210, 211, 213, 214, 214, 215, 217, 224, 224, 240, 241], "ζ = 1/4*": [34, 34, 42, 71, 72, 74, 76, 80, 80, 82, 82, 87, 87, 89, 90, 93, 96, 101, 103, 109, 117, 117, 122, 127, 174, 175, 176, 178, 182, 184, 185, 189, 189, 191, 203, 207, 208, 210, 210, 212, 212, 213, 218, 219, 220, 225, 235, 237], "ζ = 1/2": [61, 61, 62, 62, 77, 77, 78, 78, 80, 80, 83, 83, 89, 89, 91, 91, 95, 95, 103, 103, 112, 112, 118, 118, 175, 175, 177, 177, 184, 184, 188, 188, 192, 192, 201, 201, 208, 208, 210, 210, 212, 212, 217, 217, 225, 225, 231, 231]}}, "density_of_states": {"bin_width_cm-1": 20, "percent_of_modes": [0, 1, 4, 14, 18, 11, 3, 0, 8, 13, 20, 8, 0]}, "mean_frequency_cm-1": 144, "mean_frequency_by_element_cm-1": {"Ba": 92, "La": 100, "S": 194}, "debye_temperature_of_the_mean_frequency_K": 276, "widest_gap_cm-1": 34, "branch_groups": [{"branches": 24, "range_cm-1": [0, 137], "kinetic_energy_percent": {"Ba": 71, "La": 22}}, {"branches": 24, "range_cm-1": [171, 241], "kinetic_energy_percent": {"S": 93}}], "zero_point_energy_meV_per_atom": 26.8, "vibrational_free_energy_meV_per_atom": {"50 K": 26, "100 K": 21, "200 K": -1, "298 K": -35, "600 K": -181, "1000 K": -434}, "vibrational_entropy_J_per_K_mol_atoms": {"50 K": 4.7, "100 K": 13.9, "200 K": 28.0, "298 K": 37.3, "600 K": 54.3, "1000 K": 67.0}, "isochoric_heat_capacity_J_per_K_mol_atoms": {"50 K": 9.0, "100 K": 17.4, "200 K": 22.5, "298 K": 23.8, "600 K": 24.7, "1000 K": 24.8}, "isochoric_specific_heat_at_298_K_J_per_g_K": 0.28, "mean_on_site_force_constant_N_per_m": {"Ba": 78, "La": 92, "S": 74}, "rms_displacement_along_one_axis_at_298_K_Å": {"Ba": 0.096, "La": 0.09, "S": 0.099}, "rms_displacement_along_one_axis_at_0_K_Å": {"Ba": 0.039, "La": 0.037, "S": 0.054}, "rms_displacement_by_axis_at_298_K_Å": {"Ba": {"a": 0.097, "b": 0.095, "c": 0.098}, "La": {"a": 0.092, "b": 0.089, "c": 0.091}, "S": {"a": 0.099, "b": 0.098, "c": 0.1}}}, "ground_state": {"method": "r²SCAN+rVV10", "program": "dft", "energy_above_hull_meV_per_atom": 30, "magnetic_order": "none"}, "notes_on_the_results": {"notes": ["The zone's boundary is listed only where a wave doubles the cell. The softest mode there has 52% of its kinetic energy on Ba, 30% on La and 18% on S. Ba moves furthest."]}, "run_times": {"this_property": ["r²SCAN+rVV10 single point, 115 runs: from 35 s (16 atoms, 256 k-points) to 6.1 min (32 atoms, 128 k-points) on 16 vCPUs, summing to 4.2 h.", "phonopy, phonon spectrum and thermal properties from given force constants (16 atoms): 2 s on 4 vCPUs (AMD EPYC).", "phonopy, phonon density of states from given force constants (16 atoms): 2 s on 4 vCPUs (AMD EPYC).", "phonopy, phonon dispersion from given force constants (16 atoms): 1 s on 4 vCPUs (AMD EPYC).", "Together these used 67 vCPU-hours."]}}